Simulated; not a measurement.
{"step": "TaF5* + SiI3* → TaF4* + SiFI3*", "face": "TaSi₂(10-12)", "about": "Part of a network of reactions for the thermal atomic layer deposition of TaSi2 on itself. The slab was cut from the crystal at rev-vdW-DF2's lattice (a = 4.800, c = 6.586 Å), and is 7.6 Å thick, with its lowest 52% of atoms held and Si outermost. In rev-vdW-DF2 it had the lowest surface energy of 24 endings of 6 low-index faces that aren't polar, each in its smallest cell, at chemical potentials midway between those of the film's equilibria with its two neighbouring solids. In rev-vdW-DF2's tests of this slab with Cl, CO and an adatom, a finer k-mesh than the energies' moved an energy of adsorption by up to 0.009 eV (0.6%), a wider cell (where the site was the same) by 0.01 eV (0.7%), and more held layers by 0.06 eV (3.8%), where the percentages are of those energies' mean size.", "method": "Plane-wave PAW DFT in our DFT code. rev-vdW-DF2 made the structures and vibrations, from starts that learned potentials proposed, and r²SCAN+rVV10, optB88-vdW and RPBE are single points on those structures. optB88-vdW is close kin to rev-vdW-DF2, so their agreement shows little, and RPBE has no dispersion, so it binds large fragments too weakly. A star marks what is adsorbed. Each fragment is alone in its cell on a clean face, where a film that grows is crowded and rough. Energies are electronic, with no zero-point energy unless they say so. The slab is Ta36Si80, with its lowest 60 atoms held, in a cell of 2.04 nm² by 25 Å, with a dipole correction. Its k-mesh is 2×2 shifted for structures and 2×2 shifted for energies, which are extrapolated from a Gaussian smearing of 0.2 eV. Each energy had a search for lower electronic states. rev-vdW-DF2's also tested for a magnet, and the other methods have spin only where it found one. Wavenumbers are with the slab held still, so by the reduced mass the stretch of a bond to one of its atoms is too low, by up to about half where that atom is much the lighter. Reactants and products are each at their lowest found, and apart, from runs that aren't among those timed here. For a metal complex that any cycle doses, a whole silane, H2, O2, O3 and N2O, that is only among the forms in which it lands from the gas. Atoms count as bonded within 1.22 times the sum of their covalent radii plus 0.1 Å, and hollows of different stacking aren't told apart.", "search": "The learned potential PET-MAD began 18 scans and 40 guesses with the bonds half made, and refined the lowest, which it also tried at 24 other places. Another learned potential climbed from 32 copies of the lowest tops. DFT tried 3 of the lowest paths, and a lower one may exist. Moves between sites and conformers are taken to be faster than the step. One calculator jumped between all these structures, which is the likely cause of any warning on its trajectory's energy.", "known_errors": ["Against 15 barriers of small molecules on Ru, Rh, Ir and NiAl, derived from measurements (three are those of functionals that match molecular beams, one of them RPBE), the mean absolute error was 0.41 eV (46% of the mean size) in rev-vdW-DF2, 0.50 (55%) in r²SCAN+rVV10, 0.35 (39%) in optB88-vdW and 0.16 (18%) in RPBE. On average rev-vdW-DF2 put the 7 from the gas 0.56 eV (77%) too low, the 5 splittings on the surface 0.29 eV (31%) too low and the 3 recombinations 0.28 eV (22%) too high. In rev-vdW-DF2, 29 differences between them of over 0.2 eV (0.87 on average) were 58% off, and 86% had the right sign. So rev-vdW-DF2 missed our pass mark (0.2 eV and 25%, with differences under 50% off and 85% right in sign). RPBE met it. Trends between faces are barely tested. No measured case had a halogen, a precursor or a large ligand, or was on Mo or a silicide.", "In all 26 whole reactions that were checked against tabulated enthalpies (of metal halides, carbonyls and RuO₄), all four methods put the way from the gaseous precursor to the film too far uphill, by a mean 1.6 to 1.9 eV a molecule (47% to 57% of the mean size). Their spread doesn't show this error, and how it's shared among the steps is unknown.", "A random 162 steps were searched again on PET-MAD alone, about three times as hard and from another seed. In rev-vdW-DF2 its top was over 0.1 eV lower (about 14% of a typical barrier) in 24, and that much higher in 11. Only 10 of the lower ones were converged saddles that lead to the products, and those were at most 0.5 eV lower.", "As a test of the program alone, VASP made r²SCAN+rVV10 single points on the same structures for 1099 steps of smaller fragments without spin. Its barriers differed from our DFT code's by a mean 0.004 eV (0.6% of their mean size), and by at most 0.03."], "outcome": "The top is a saddle that was converged on DFT's forces, with a negative curvature along its mode. DFT relaxations from its two sides gave the structures before and after it. Those could stop at 0.05 eV/Å, so either may be a shelf and no true minimum.", "top_above_the_reactants_eV": {"rev-vdW-DF2": 0.73, "r²SCAN+rVV10": 0.62, "optB88-vdW": 0.67, "RPBE": 0.89, "range": "0.27 eV, 37% of their mean size (0.11 eV without RPBE)"}, "reaction_energy_eV": {"rev-vdW-DF2": 0.54, "r²SCAN+rVV10": 0.44, "optB88-vdW": 0.49, "RPBE": 0.31, "range": "0.23 eV, 52% of their mean size (0.10 eV without RPBE)", "signs": "agree"}, "rates": {"about": "By transition-state theory, at kT/h over the highest in free energy of the top and the two sides, with no tunnelling, diffusion or count of equivalent paths. Where two fragments meet, a constant is per site, and is to be multiplied by both coverages. The adsorbate's atoms vibrate harmonically on a rigid slab, with imaginary modes and those under 50 cm⁻¹ raised to that, which understates the entropy of what is loosely bound.", "°C": [200, 300, 400], "forward": {"rev-vdW-DF2_zero_point_change_to_the_top_eV": -0.01, "rev-vdW-DF2_prefactor_over_the_top_at_300_°C_per_s": "2.2e+12", "log10_rate_constant_per_s": {"rev-vdW-DF2": [4.7, 6.0, 7.0], "r²SCAN+rVV10": [5.8, 7.0, 7.8], "optB88-vdW": [5.3, 6.5, 7.4], "RPBE": [3.0, 4.6, 5.8], "range": [2.8, 2.4, 2.0], "range_without_RPBE": [1.1, 1.0, 0.8]}}, "backward": {"rev-vdW-DF2_zero_point_change_to_the_top_eV": -0.05, "rev-vdW-DF2_prefactor_over_the_top_at_300_°C_per_s": "1.3e+13", "log10_rate_constant_per_s": {"rev-vdW-DF2": [11.5, 11.8, 12.1], "r²SCAN+rVV10": [11.6, 11.9, 12.1], "optB88-vdW": [11.6, 11.9, 12.1], "RPBE": [7.3, 8.4, 9.1], "range": [4.3, 3.5, 3.0], "range_without_RPBE": [0.1, 0.1, 0.0]}}}, "in_rev-vdW-DF2": {"apart": {"TaF5*": "Ta to 1 Si; F to 1 Ta", "SiI3*": "Si to 1 Ta; I to 1 Si and 1 Ta", "TaF4*": "Ta to 1 Si and 1 Ta; F to 1 Si", "SiFI3*": "no bond to the slab"}, "along_the_path": {"before": {"eV_against_the_top_on_the_structures_mesh": -0.16, "parting_Ta1–F6_Å": 2.07, "forming_F6–Si8_Å": 2.86, "bonded": "Ta to 1 Si; F to 1 Ta; Si to 1 Si; I to 1 Si and 1 Ta"}, "top": {"eV_against_the_top_on_the_structures_mesh": 0.0, "parting_Ta1–F6_Å": 2.2, "forming_F6–Si8_Å": 2.12, "bonded": "Ta to 1 Si; F to 1 Ta; Si to 1 Si; I to 1 Si and 1 Ta"}, "after": {"eV_against_the_top_on_the_structures_mesh": -0.58, "parting_Ta1–F6_Å": 3.37, "forming_F6–Si8_Å": 1.67, "bonded": "Ta to 1 Si and 1 Ta; F to 1 Ta; Si to 1 Si; I to 1 Si and 1 Ta"}}, "at_the_top": {"bonds_to_the_slab_Å": {"Ta1–Si(s)": [2.73], "F6–Ta(s)": [2.47], "Si8–Si(s)": [2.36], "I9–Ta(s)": [2.92], "I9–Si(s)": [3.12]}, "own_bonds_Å": {"Ta1–F2": 1.85, "Ta1–F3": 1.88, "Ta1–F4": 1.89, "Ta1–F5": 1.89, "Ta1–F6": 2.2, "F6–Si8": 2.12, "I7–Si8": 2.49, "Si8–I9": 2.98, "Si8–I10": 2.46}, "bader_charge_e": -0.58, "bader_charges_e": {"Ta1": 2.86, "F2": -0.62, "F3": -0.62, "F4": -0.67, "F5": -0.66, "F6": -0.82, "I7": -0.36, "Si8": 1.03, "I9": -0.35, "I10": -0.37}, "work_function_eV": {"clean": 4.95, "with_it": 5.01}, "d_band_centre_of_the_bonded_atoms_when_clean_eV": 0.62, "largest_move_of_a_slab_atom_Å": 0.18, "wavenumbers_cm-1": "159i 16 22 27 38 44 48 57 61 63 72 78 89 104 106 111 129 147 179 189 222 242 248 304 367 398 613 623 639 679", "structure_Å": "Ta1 0.00 0.00 2.61; F2 1.12 1.30 3.32; F3 -0.50 -1.00 4.12; F4 1.43 -1.16 2.17; F5 -1.52 1.11 2.65; F6 -1.33 -1.48 1.68; I7 -1.14 -4.43 3.15; Si8 -2.84 -2.87 2.22; I9 -4.94 -4.99 2.05; I10 -3.96 -1.41 3.85; Si(s) 0.02 0.66 -0.04; Ta(s) -0.92 -1.75 -0.75; Si(s) -3.27 -2.97 -0.11; Ta(s) -4.17 -5.34 -0.75; Si(s) -6.50 -6.58 -0.13"}}, "notes": ["SiFI3* is taken as it lands from the gas, with no full bond from its Si to the slab. A form with one may be much lower, and may be the one in which it lands on another face.", "Whatever has over nine atoms other than H is in a wider cell than the rest. Each energy is taken against its own cell's clean slab.", "Past the top further bonds part, to give TaF4* + SiFI2* + I*, so the path doesn't end at the equation's products, and any backward rate follows only from detailed balance."], "run_times": ["a search for a fragment's poses with the learned potential PET-MAD (122 atoms): 1,570 s on 16 vCPUs (AMD EPYC).", "a search for a step's saddles with the learned potential PET-MAD (126 atoms): 3,093 s on 16 vCPUs (AMD EPYC).", "rev-vdW-DF2 search for a saddle and its ends in our DFT code, with the learned potential PET-MAD choosing the steps, 2 runs (126 atoms): 1,550 to 1,750 s each on 16 vCPUs (AMD EPYC).", "rev-vdW-DF2 relaxation of a slab in our DFT code (116 atoms): 125 s on 16 vCPUs (AMD EPYC).", "rev-vdW-DF2 single point on a slab in our DFT code, with a search for lower electronic states, 3 runs (116 to 126 atoms): 76 to 375 s each on 16 vCPUs (AMD EPYC, Intel Xeon).", "r²SCAN+rVV10 single point on a slab in our DFT code, with a search for lower electronic states, 2 runs (116 to 126 atoms): 307 to 404 s each on 16 vCPUs (AMD EPYC, Intel Xeon).", "optB88-vdW single point on a slab in our DFT code, with a search for lower electronic states, 2 runs (116 to 126 atoms): 67 to 115 s each on 16 vCPUs (AMD EPYC).", "RPBE single point on a slab in our DFT code, with a search for lower electronic states, 2 runs (116 to 126 atoms): 66 to 72 s each on 16 vCPUs (AMD EPYC).", "searches for saddles and their ends with a learned potential, and not DFT (126 atoms): 28 s on one shared H100.", "rev-vdW-DF2 force constants of an adsorbate by finite differences in our DFT code, 2 runs (126 atoms): 918 to 1,852 s each on 16 vCPUs (AMD EPYC, Intel Xeon)."]}